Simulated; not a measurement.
{"formula": "LaMo6Se8", "space_group": "R-3", "property": "surface energy and work function", "of": {"face": "(0 1 -1 2)", "termination": "half a plane of Se, with Mo at 0.84 Å beneath it as cut"}, "method": {"name": "r²SCAN on a slab", "program": "dft", "known_error": "In our r²SCAN tests on four faces of Fe and Ni, work functions were 0.25 to 1.0 eV too low, and Fe's mean surface energy matched measurement; other magnets' are untested."}, "notes": ["The slab was started in the crystal's magnetic order, and no other was tried at the face.", "The surface stress is rough: in our test on one face of a metal, it went from 0.8 to 1.9 N/m with the mesh and the thickness.", "The cut leaves half of one plane on each side, and a face that ends in a whole plane can have very different values.", "The cut breaks 6.1 La–Se (2.93 to 3.18 Å) and 6.1 Mo–Se (2.78 Å) bonds per nm², for the two new faces together.", "The slab is bare and stoichiometric. A learned potential (PET-OMat) chose its cut and starting positions, from which r²SCAN relaxed it. A reconstruction may have been missed, and no other thickness was tried."], "caution": "The crystal's structure or ground state is in some doubt; see the notes after the results.", "values": {"surface_energy_J_per_m2": 0.56, "work_function_eV": 5.01, "tensile_surface_stress_averaged_over_directions_N_per_m": 0.9, "outer_atoms_move_out_from_slab_middle_A": {"Se": {"least": -0.01, "greatest": 0.12}}}, "structure": {"cell": {"a": 9.575, "c": 12.071}, "sites": [["La", "3a", 0, 0, 0], ["Mo", "18f", 0.0149, 0.1671, 0.4086], ["Se", "6c", 0, 0, 0.2431], ["Se", "18f", 0.0001, 0.6285, 0.7491]], "relaxed_in": "r²SCAN", "starting_structure": "a calculated one from the Materials Project", "slab": {"atoms": 45, "thickness_A": 14.6, "surface_cell": {"a": 6.84, "b": 9.57, "gamma": 90.0}}}, "ground_state": {"method": "r²SCAN", "program": "dft", "energy_above_hull_meV_per_atom": 0, "magnetic_order": "ferromagnetic", "kind_of_order_is_decided_in_this_method": false}, "notes_on_the_results": {"notes": ["The remaining notes are on the crystal's structure and ground state.", "The magnetic order is undecided, since no order with opposed spins was tried. DFT often gives a metal weak moments that the real one lacks, so this one's may not be real.", "The ground state's Fermi level lies about 0.2 eV below a gap of about 0.9 eV, with 1 hole between them for every 15 atoms."]}, "run_times": {"this_property": ["The learned potential PET-OMat, first guess at the structure, which DFT may not use (15 atoms): 9 s on 4 vCPUs (AMD EPYC).", "The learned potential PET-OMat, screening and relaxations of candidate slabs, 3 runs (at most 96 atoms): from 1.8 min (1 face) to 7.8 min (15 faces) on 16 vCPUs (AMD EPYC), summing to 12 min.", "r²SCAN relaxation in a fixed cell, 5 runs (spin-polarised, cell with vacuum): from 3.3 min to 10 min (both of those: 45 atoms, 24 k-points, 6 steps) on 16 vCPUs (AMD EPYC), summing to 31 min.", "r²SCAN single point, 11 runs: from 60 s (15 atoms, 672 k-points) to 5.7 min (45 atoms, 48 k-points, spin-polarised, cell with vacuum) on 16 vCPUs (AMD EPYC), summing to 28 min.", "Together these used 19 vCPU-hours.", "These runs were for 3 cuts of its faces together."]}}